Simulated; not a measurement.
{"formula": "SrRh2Ga2", "space_group": "Fddd", "property": "dilute substitutional solute", "of": {"solute": "Cr"}, "method": {"name": "r²SCAN supercell, relaxed in a fixed cell and corrected for its strain", "program": "dft", "known_error": "In pure non-magnetic metals, plain r²SCAN missed 22 measured heats of solution by 0.13 eV on average and up to 0.5, 32 changes of volume by 0.6 Å³ and up to 3.8, with transition metals' the worst, and 18 bindings with a vacancy by 0.07 eV and up to 0.2, and all three heats at saturation were 0.3 to 0.7 eV too high; no compound was checked."}, "notes": ["One atom of Cr took the place of one of Ga or Rh or Sr in a supercell of 60 atoms that repeats every 10.5 Å, and the atoms were relaxed in the fixed cell. Each of three unlike sites was calculated."], "caution": "Some of these results are doubtful; see the notes after them.", "structure": {"origin_choice": 2, "cell": {"a": 5.785, "b": 10.507, "c": 13.393}, "sites": [["Sr", "8a", 0.125, 0.125, 0.125], ["Rh", "16g", 0.125, 0.125, 0.5082], ["Ga", "16f", 0.125, 0.4448, 0.125]], "relaxed_in": "r²SCAN", "starting_structure": "a calculated one from the Materials Project"}, "values": {"replaces": "Ga", "heat_of_solution_from_its_element_eV": 1.18, "chemical_potential_of_the_replaced_atom_for_that_heat_from_its_element_eV": -1.39, "heat_of_solution_at_saturation_eV": 1.18, "change_of_volume_Å3_per_solute_atom": -0.7, "solute_moment_μB": 2.9}, "ground_state": {"method": "r²SCAN", "program": "dft", "energy_above_hull_meV_per_atom": 0, "magnetic_order": "none"}, "notes_on_the_results": {"notes": ["Its heat of solution on Ga is 1.18 eV, counted from antiferromagnetic bcc Cr (space group Im-3m). That is for the growth of the host that favours the solute most, with a chemical potential, counted from the element at 0 K, of −1.39 eV for Ga, in equilibrium with solid SrRh₃Ga₂ from OQMD and solid SrRhGa from OQMD. The heat would be 1.19 eV on Rh and 2.57 eV on Sr, in the growth that favours each. So those differences needn't be site preferences. The Cr prefers the site of Ga to that of Rh by 0.67 eV where the host is grown poorest in Ga, the site of Rh to that of Ga by 0.66 eV where it is poorest in Rh, and the site of Rh to that of Ga by 0.67 eV where it is poorest in Sr. None of the compounds of Cr that were calculated would form first in that growth, so the heat at saturation is the same. The higher the heat at saturation, the less dissolves. r²SCAN puts the magnetic metal Cr too low in energy beside many of its compounds, so a heat that is counted from it may be some tenths of an eV too high, above all where the solute loses its moment.", "With the Cr on Ga, relaxing moves the nearest atoms: 4 Rh by between 0.08 Å inwards and 0.04 Å outwards. The Cr ends 0.16 Å off the site, and as nearest neighbours has 4 Rh at 2.41 to 2.50 Å. By the cell's stress and the host's bulk modulus, each atom of Cr would shrink the crystal by 0.7 Å³, or 4% of a mean atom's volume. The Cr has a moment of 2.90 μB. A real solute's may fluctuate or be screened, which this calculation can't show, and its size and heat depend on it. The cell has a net moment of 3.11 μB, along the solute's.", "On Rh the Cr would change the volume by +4.6 Å³, has a moment of 3.40 μB, and has 4 Ga at 2.52 to 2.54 Å and 3 Rh at 2.97 Å. On Sr it would change the volume by −10.1 Å³, has a moment of 4.28 μB, and has 8 Rh at 3.23 to 3.48 Å and 10 Ga at 3.30 to 3.70 Å.", "No site between the atoms was calculated. Each cell was relaxed again after the Cr had been pushed 0.3 Å off its place, so that no symmetry could hold it. That gained no more than 0.02 eV. A lower form may still have been missed. Zero-point motion and the entropy of vibrations are left out.", "Only the neutral solute was calculated. The host's bands only touch or overlap slightly, so the real crystal may have a gap, and a charged solute may then cost less.", "The remaining notes are on the crystal's structure and ground state.", "The ground state's bands, in r²SCAN, touch or overlap only slightly, and that functional can close a real gap."]}, "run_times": {"this_property": ["Choice of a supercell: 3 s on 16 vCPUs (AMD EPYC).", "r²SCAN single point, 9 runs: from 14 s (10 atoms, 216 k-points) to 4.0 min (60 atoms, 36 k-points, spin-polarised) on 16 vCPUs (AMD EPYC), summing to 13 min.", "r²SCAN relaxation in a fixed cell, 12 runs (60 atoms, 16 k-points): from 46 s (6 steps) to 4.7 min (spin-polarised, 5 steps) on 16 vCPUs, summing to 21 min.", "Together these used 9.2 vCPU-hours.", "Its runs, timed or not, include those on the perfect crystal, but not any shared ones behind its elements' energies and its competing phases."]}}